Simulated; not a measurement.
{"formula": "Fe13Ge3", "space_group": "Pm-3m", "property": "lattice thermal conductivity", "of": {"temperature_K": 300}, "method": {"name": "the phonons' Boltzmann equation with three-phonon, four-phonon and isotope scattering but none by electrons or spins, and wave-like tunnelling between branches, on forces from r²SCAN", "program": "The DFT code, phono3py 4.13 and FourPhonon 1.3, with our own scripts for the force constants", "known_error": "In our test on six metals, against the lattice's part in published calculations that have the electrons' scattering, three came within 15% and three were about 2 to 4 times too high, and four carbides and nitrides that we checked for their high values were 4 to 9 times too high."}, "notes": ["The conductivity is a mean over directions, for the perfect lattice as it is at 0 K, whether or not that survives to this temperature.", "The force constants were fitted to the forces in 40 randomly displaced supercells, without the long-range forces of Born charges, which need a gap.", "The forces are those of the ferromagnetic state that was calculated, at 0 K. Heat that the spins carry is left out, and so is their scattering of phonons. That scattering would lower the lattice's part, above all where the spins are disordered.", "In r²SCAN the crystal has no gap, or one of under 0.1 eV. Heat that electrons carry, which is most of a good metal's, is left out, and so is their scattering of phonons. In our test, InAs, InSb and black phosphorus, whose calculated gaps are under 0.1 eV, came within 13% of their measured conductivities. Cu, TiC and θ-TaN came within 15% of the lattice's part in published calculations that have that scattering, but W was 4 times as high. Al was about 2 to 3.5 times as high as published even without it. TiN, HfN, TaC and NbC, which were checked for their high values, were 4 to 9 times as high as published lattice parts.", "The strongest bonds set the cubic forces' share, which says little of a loosely held atom.", "The carriers' medians are weighted by the heat that each mode carries, and that of the free path needn't be the product of the other two. These medians follow whichever modes still carry the heat, so more scattering can raise them.", "Branches are counted from the lowest at each wavevector.", "The phonons' mesh has 343 wavevectors, and a listed mode's share of the heat is that of all its equivalent wavevectors together. The modes nearest Γ also stand for the longer waves that the mesh misses, so their shares, and those of the lowest frequencies, depend on the mesh.", "Tunnelling between branches is in the conductivity, and is left out of the shares of the heat and of the medians. Tunnelling isn't calculated again for any figure in grains, with one isotope or without four-phonon scattering.", "The grains' walls are taken to scatter every phonon.", "This cell is nearly made up of copies of a smaller one, whose branches it folds together, so tunnelling's share isn't settled. In our test, on structures that a learned potential relaxed and with its forces, practically pure MgO, Si and AlN in cells of 16 to 64 atoms got 11 to 25% less conductivity than in their own cells, and up to 22% of it counted as tunnelling, against under 1%.", "The heat capacity and the diffusivity too are the vibrations' alone.", "The supercells' electrons are smeared by 0.2 eV, which weakens any anomaly that comes from the Fermi surface.", "Wavevectors q are in the reciprocal axes of the conventional cell.", "The remaining notes are on the crystal's structure and ground state.", "r²SCAN puts the magnetic metals Cr, Fe and Co too low in energy beside many of their compounds, so one that has been made can seem unstable, most of all where that element is among its competing phases.", "r²SCAN can give a metal moments that are too large, or that the real one lacks, and can choose the wrong order."], "values": {"conductivity_W_per_m_K": 7.1, "isotopically_pure_conductivity_W_per_m_K": 7.2, "conductivity_in_100_nm_grains_W_per_m_K": 6.1, "lattice_thermal_diffusivity_mm2_per_s": 2.2, "isochoric_heat_capacity_MJ_per_m3_K": 3.16, "heat_carriers": {"median_free_path_nm": 10, "median_speed_km_per_s": 3.1, "median_lifetime_ps": 3.2, "percent_of_heat_capacity_that_carries_half_the_heat": 2.9}, "frequency_below_which_heat_is_carried_cm-1": {"50%": 87, "90%": 228}, "percent_of_heat_by_frequency_cm-1": {"0 to 50": 23, "50 to 75": 20, "75 to 100": 18, "100 to 125": 8, "125 to 150": 6, "150 to 175": 8, "175 to 200": 5, "200 to 225": 2, "225 to 250": 6, "over 250": 5}, "percent_of_heat_by_branch": {"1": 20, "2": 16, "3": 17, "4": 3, "5": 6, "6": 2, "7 to 48": 36}, "modes_that_carry_the_most_heat": [{"branch": 3, "at": "q = (1/7, 1/7, 0)", "equivalent_wavevectors": 12, "frequency_cm-1": 66, "speed_km_per_s": 5.5, "lifetime_ps": 8.6, "percent_of_heat": 5.0}, {"branch": 3, "at": "q = (1/7, 0, 0)", "equivalent_wavevectors": 6, "frequency_cm-1": 37, "speed_km_per_s": 4.5, "lifetime_ps": 22, "percent_of_heat": 4.9}, {"branch": 1, "at": "q = (2/7, 1/7, 0)", "equivalent_wavevectors": 24, "frequency_cm-1": 36, "speed_km_per_s": 4.9, "lifetime_ps": 5.7, "percent_of_heat": 4.2}, {"branch": 5, "at": "q = (2/7, 1/7, 0)", "equivalent_wavevectors": 24, "frequency_cm-1": 98, "speed_km_per_s": 5.0, "lifetime_ps": 4.2, "percent_of_heat": 3.2}, {"branch": 2, "at": "q = (1/7, 0, 0)", "equivalent_wavevectors": 6, "frequency_cm-1": 30, "speed_km_per_s": 3.6, "lifetime_ps": 20, "percent_of_heat": 3.0}, {"branch": 1, "at": "q = (1/7, 0, 0)", "equivalent_wavevectors": 6, "frequency_cm-1": 30, "speed_km_per_s": 3.6, "lifetime_ps": 20, "percent_of_heat": 3.0}, {"branch": 2, "at": "q = (1/7, 1/7, 0)", "equivalent_wavevectors": 12, "frequency_cm-1": 42, "speed_km_per_s": 3.6, "lifetime_ps": 11, "percent_of_heat": 2.6}, {"branch": 7, "at": "q = (2/7, 1/7, 1/7)", "equivalent_wavevectors": 24, "frequency_cm-1": 112, "speed_km_per_s": 4.7, "lifetime_ps": 3.9, "percent_of_heat": 2.5}], "heat_capacity_weighted_anharmonic_linewidth_percent_of_frequency": 1.7, "cubic_forces_at_classical_thermal_displacements_percent_of_harmonic": 15, "four_phonon_percent_of_heat_carrying_phonons_scattering": 4, "tunnelling_percent_of_conductivity": null}, "structure": {"cell": {"a": 5.775}, "sites": [["Fe", "1a", 0, 0, 0], ["Fe", "1b", 0.5, 0.5, 0.5], ["Fe", "3c", 0, 0.5, 0.5], ["Fe", "8g", 0.2543, 0.2543, 0.2543], ["Ge", "3d", 0.5, 0, 0]], "relaxed_in": "r²SCAN", "starting_structure": "a calculated one from the Materials Project"}, "ground_state": {"method": "r²SCAN", "program": "dft", "energy_above_hull_meV_per_atom": 31, "magnetic_order": "ferromagnetic"}, "notes_on_the_results": {"notes": ["The conductivity would be 4% higher without four-phonon scattering, and 2% lower in the relaxation-time approximation.", "Our own correction for the longest sound waves, which phono3py's mesh samples poorly, gives 8% of the conductivity.", "A separate calculation of its harmonic spectrum, by frozen waves, found no imaginary mode at its own wavevectors."]}, "run_times": {"this_property": ["Drawing of randomly displaced supercells: 1 s on 4 vCPUs (Intel Xeon).", "r²SCAN single point, 42 runs (spin-polarised): from 3.4 min (48 atoms, 3×3×3 k-mesh) to 40 min (80 atoms, 25 k-points) on 16 vCPUs, summing to 12 h.", "r²SCAN single point, 2 runs (80 atoms, 72 k-points, spin-polarised): 44 to 46 min each on 32 vCPUs.", "phono3py and FourPhonon, phonon Boltzmann transport with three-phonon scattering and randomly sampled four-phonon processes, after a fit of force constants to given forces (16 atoms, 343 three-phonon q-points): 59 s on 16 vCPUs (AMD EPYC).", "Together these used 235 vCPU-hours."]}}